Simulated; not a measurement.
{"formula": "MgPd2Zn3", "space_group": "C2/c", "property": "relaxed structure and formation energy", "method": {"name": "r²SCAN", "program": "dft", "known_error": "On alloys and other crystals with few anions or none in our tests, it missed measured formation enthalpies by 0.05 eV per atom and volumes by 1.5% on average. Its competing phases and elements may have used any of our builds. Put on one zero, their energies agreed within 0.13 meV per atom in nine of ten, but about one magnetic run in fifty ended in another state."}, "notes": ["The hull is built from a list of measured and predicted phases of these elements, in the same method. Most of those were relaxed by a learned potential and then loosely by DFT, which in a few left the potential's cell as it was.", "In our tests the cohesive energies of 22 transition metals missed by 0.4 eV per atom on average, and a compound carries its elements' errors in proportion.", "The states at the Fermi level are averaged over about 0.1 eV.", "A label such as Zn1 counts that element's sites, in the structure's order.", "The formation energy is relative to hcp Mg, fcc Pd (ferromagnetic in r²SCAN, unlike the real metal; the moments lower that metal by about 10 meV per Pd atom) and hcp Zn.", "Our list of phases has no other structure of this formula, so none was compared."], "structure": {"cell": {"a": 5.299, "b": 8.286, "c": 8.201, "beta": 104.16}, "sites": [["Mg", "4e", 0, 0.1288, 0.25], ["Pd", "8f", 0.1701, 0.1279, 0.6063], ["Zn", "4e", 0, 0.617, 0.25], ["Zn", "8f", 0.16, 0.3794, 0.0662]], "relaxed_in": "r²SCAN", "before_relaxation": {"source": "a calculated one from the Alexandria database", "space_group": "C2/c", "cell": {"a": 5.364, "b": 8.403, "c": 8.25, "beta": 103.39}, "sites": [["Mg", "4e", 0, 0.1296, 0.25], ["Pd", "8f", 0.1688, 0.1281, 0.6061], ["Zn", "4e", 0, 0.6166, 0.25], ["Zn", "8f", 0.1611, 0.3802, 0.0673]]}}, "values": {"formation_energy_eV_per_atom": -0.463, "energy_above_hull_meV_per_atom": 40, "cohesive_energy_eV_per_atom": 2.85, "band_gap_eV": 0.0, "states_at_fermi_level_per_eV_per_atom": 0.29, "unenhanced_sommerfeld_coefficient_mJ_per_K2_per_mol_of_atoms": 0.67, "density_g_per_cm3": 8.24, "volume_Å3_per_atom": 14.55, "magnetic_order": "none", "dimensions_of_bonding": 3, "is_polar": false, "nearest_neighbours_Å": {"Zn–Zn": 2.52, "Pd–Zn": 2.62, "Mg–Zn": 2.65}, "neighbours": {"Mg": "6 Zn (2 at 2.65, 2 at 2.82 and 2 at 2.91 Å) and 6 Pd (2 at 2.69, 2 at 2.74 and 2 at 2.84 Å) [cuboctahedron]", "Pd": "7 Zn at 2.62 to 2.86 Å, 3 Mg (1 at 2.69, 1 at 2.74 and 1 at 2.84 Å) and 2 Pd at 2.93 and 3.04 Å", "Zn1": "6 Zn (2 at 2.52, 2 at 2.74 and 2 at 2.99 Å), 2 Mg at 2.65 Å and 4 Pd (2 at 2.68 and 2 at 2.75 Å) [cuboctahedron]", "Zn2": "5 Zn at 2.52 to 2.99 Å, 5 Pd at 2.62 to 2.86 Å and 2 Mg at 2.82 and 2.91 Å [cuboctahedron]"}, "lowest_mixture_of_other_formulas": [{"formula": "PdZn", "space_group": "P4/mmm", "share_of_atoms": 0.5, "formation_energy_eV_per_atom": -0.596, "structure_is_from": "the Materials Project"}, {"formula": "Mg2PdZn3", "space_group": "R-3m", "share_of_atoms": 0.5, "formation_energy_eV_per_atom": -0.409, "structure_is_from": "Alexandria"}], "energy_above_that_mixture_meV_per_atom": 40}, "notes_on_the_results": {"notes": ["DFT reaches this structure both by itself and after a learned potential has taken the relaxation's first steps. No distortion of lower symmetry was looked for, except any that an order of spins or orbitals brings, so the crystal may be unstable against one.", "No lower state came from starting with parallel spins."]}, "run_times": {"relaxation_and_ground_state": ["The learned potential PET-MAD, first guess at the structure, which DFT may not use (12 atoms): 12 s on 4 vCPUs (Intel Xeon).", "r²SCAN single point, 3 runs (12 atoms): from 16 s (48 k-points, spin-polarised) to 18 s (196 k-points, light settings) on 4 vCPUs (AMD EPYC), summing to 52 s.", "r²SCAN single point, 3 runs (12 atoms): from 10 s (196 k-points, spin-polarised, light settings) to 13 s (480 k-points) on 16 vCPUs (AMD EPYC), summing to 34 s.", "r²SCAN relaxation, 3 runs (12 atoms): from 8 s (96 k-points, 4 steps) to 33 s (480 k-points, 7 steps) on 16 vCPUs (AMD EPYC), summing to 58 s.", "r²SCAN single point with band energies (12 atoms, 288 k-points, bands at 399 k-points): 28 s on 16 vCPUs (AMD EPYC).", "Together these used 36 vCPU-minutes."]}}